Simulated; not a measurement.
{"formula": "Sr3Ca3Ru4O14", "space_group": "P1", "property": "orbital make-up of the electronic states", "method": {"name": "r²SCAN, with Löwdin's projections of the states", "program": "our DFT code", "known_error": "In our tests on 61 crystals, our DFT code and VASP agreed within 0.05 eV on a centre and 1 point on a share nine times in ten, but another choice of orbitals often changes a share by 10 to 60% of itself, and typically moves a centre by 0.1 eV, or by 0.3 for an early metal's d and 0.7 for a metal's p."}, "notes": ["Our DFT code projects the states on free atoms' orbitals, made orthogonal by Löwdin's method, and our own script averages over energy, so counts and shares are approximate.", "A shell's centre is the mean energy of the middle 80% of its filled states, over all its element's atoms, and its marks are the means around their 10% and 90% points. Its count includes its share of the bonds, so a formally empty shell has one too.", "What a shell has below the lowest energy that is counted, as in the 2s bands of N, O and F, is left out, so its count can be short.", "Energies are from the Fermi level, and states are counted down to −12 eV. A shell may have gaps between its marks, so its centre is a mean and needn't be a level. Weight in a distant band can pull a mark far out, and the centre too.", "Densities of states are of both spins, and are converged to about 5%, except beside narrow peaks and in dips. Those at the Fermi level are averaged over about 0.1 eV, so beside a steep edge they take in its tail.", "The rest of the states lies in shells that aren't named, such as most elements' outer s, or in no orbital, as between the atoms. Most metals' empty p shells aren't projected on, so their neighbours' counts and shares take in part of that weight.", "The empty d shells of Sr and Ca are projected on for the shares, and not for the counts.", "The d shells of Sr and Ca are wide enough to take in part of the neighbours' states, so their weight at the Fermi level can be too high.", "The remaining notes are on the crystal's structure and ground state.", "Without a U, r²SCAN can turn an insulating oxide or halide with moments into a metal.", "r²SCAN can give a metal moments that are too large, or that the real one lacks, and can choose the wrong order."], "caution": "The crystal's structure or ground state is in some doubt; see the notes after the results.", "structure": {"cell": {"a": 5.521, "b": 5.526, "c": 10.305, "alpha": 105.54, "beta": 90.38, "gamma": 90.04}, "sites": [["Sr", "1a", 0, 0, 0], ["Sr", "1a", 0.0518, 0.1887, 0.3772], ["Sr", "1a", 0.5481, 0.6759, 0.3743], ["Ca", "1a", 0.4828, 0.4785, 1.0012], ["Ca", "1a", 0.4829, 0.8518, 0.7499], ["Ca", "1a", 0.9825, 0.382, 0.7504], ["Ru", "1a", 0.0195, 0.5829, 0.1765], ["Ru", "1a", 0.0218, 0.7813, 0.5756], ["Ru", "1a", 0.5213, 0.0802, 0.1771], ["Ru", "1a", 0.5229, 0.2814, 0.578], ["O", "1a", 0.0119, 0.7358, 0.3776], ["O", "1a", 0.0395, 0.4454, 0.9762], ["O", "1a", 0.0439, 0.8135, 0.7671], ["O", "1a", 0.2329, 0.0899, 0.6058], ["O", "1a", 0.2433, 0.8497, 0.1605], ["O", "1a", 0.3019, 0.3734, 0.1991], ["O", "1a", 0.3147, 0.5578, 0.5507], ["O", "1a", 0.5166, 0.0371, 0.9777], ["O", "1a", 0.5226, 0.129, 0.3784], ["O", "1a", 0.5401, 0.4414, 0.7757], ["O", "1a", 0.7311, 0.0081, 0.6089], ["O", "1a", 0.7326, 0.7796, 0.1485], ["O", "1a", 0.8017, 0.3119, 0.1995], ["O", "1a", 0.8116, 0.4777, 0.5534]], "relaxed_in": "r²SCAN", "starting_structure": "a calculated one from the Materials Project"}, "values": {"filled_shells": {"Ru 4d": {"electrons_per_atom": 5.9, "centre_eV": -4.17, "lower_mark_eV": -7.3, "upper_mark_eV": -0.7}, "O 2p": {"electrons_per_atom": 5.1, "centre_eV": -4.3, "lower_mark_eV": -6.9, "upper_mark_eV": -2.1}}, "states_at_the_fermi_level_per_eV_per_atom": 0.19, "mean_states_per_eV_per_atom_in_ranges_from_the_fermi_level": {"−1.5 to 0 eV": 0.35, "−0.3 to 0 eV": 0.15, "0 to 0.3 eV": 0.36, "0 to 1.5 eV": 0.27}, "shares_at_the_fermi_level_percent": {"Ru 4d": 66, "O 2p": 29, "Ca 3d": 1, "Sr 4d": 1, "the rest": 2}, "states_at_the_fermi_level_per_eV_per_atom_of_its_element": {"Sr 4d": 0.019, "Ca 3d": 0.023, "Ru 4d": 0.77, "O 2p": 0.096}}, "ground_state": {"method": "r²SCAN", "program": "our DFT code", "energy_above_hull_meV_per_atom": 20, "magnetic_order": "ferromagnetic", "kind_of_order_is_decided_in_this_method": false}, "notes_on_the_results": {"notes": ["Within 1.5 eV of the Fermi level the density of states, per eV and atom and averaged over about 0.1 eV, is highest (0.54) at −1.30 eV. It stays above half of that from −1.48 to −0.63 eV. Within 1.5 eV of the Fermi level it is lowest (0.087) at +1.20 eV.", "The remaining notes are on the crystal's structure and ground state.", "The magnetic order is undecided, since the lowest states are too close to rank with confidence.", "The ground state leaves out spin–orbit coupling, which is strong on Ru, and can change or remove the moments, and with them the order and any gap."]}, "run_times": {"this_property": ["Our DFT code, r²SCAN single point with density of states, 2 runs (24 atoms, 196 k-points, 1,092-point k-mesh for the density of states, spin-polarised): 12 to 15 min each on 16 vCPUs (AMD EPYC).", "Of these, the runs added for the analysis of the shells (methods run: r²SCAN) used 3.1 vCPU-hours.", "Of these, the runs added for the analysis of the Fermi level (methods run: r²SCAN) used 3.9 vCPU-hours.", "A calculation may also rest on runs that weren't added for it."]}}